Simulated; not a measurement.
{"material": "amorphous Ge₂₄Se₆₂Te₁₄", "family": "infrared chalcogenide glasses", "design": {"base": "Se", "second": "Te", "second_percent": 14, "third": "Ge", "third_percent": 24, "fourth": null, "fourth_percent": 0}, "nominal_atomic_percent": {"Ge": 24.0, "Se": 62.0, "Te": 14.0}, "method": "One cell of this glass, which learned potentials quenched from the melt and DFT then relaxed. One cell's values scatter about the glass's. The melts were cooled under a load, which was chosen to bring six trial glasses near their measured densities. So fast a quench leaves more disorder than a real glass has, and the composition may really crystallise or unmix. VASP then calculated the cells in r²SCAN+rVV10 at one k-point, without spin. A cell counts as relaxed if no force is over 0.15 eV/Å. A learned potential proposes how the ions follow a strain or a field, and directions in which it slides are pinned. That can leave one cell's modulus a fifth too high. The moduli are Voigt's averages, an upper bound. Neighbours are counted within 0.4 Å of the sum of their covalent radii but not across four-membered rings, and their means are over the atoms. The mean bond length averages each kind of bond's median. The formation energy is from the elements' crystals and molecules, whose runs had their own cutoff and k-meshes, with no correction. The electrons' responses are plain r²SCAN's. The spectrum is of independent electrons on a finer mesh, with the empty bands raised by HSE06's shift. Tauc's line is fitted where α is 100,000 to 400,000 per cm. The index is at 1550 nm, from that spectrum alone. The index leaves out the defects' absorption, below the Tauc gap or under 0.25 eV in r²SCAN. A nearly gapless cell's index can be a fifth from the others'.", "check_against_measurements": {"summary": "Against measurements on chalcogenide films and glasses, this method's mean error, and its root-mean-square error in a change, were: density 3% low and 4% (32 cases, and 1 with no value); Young's modulus 14% low and 20% (32 cases); index 7% high and 11% (18 cases); dielectric constant κ 4% high and 24% (8 cases, and 2 with no value); Tauc gap 22% low and 29% (27 cases). Over amorphous materials of all sorts, they were 1% high and 2% for 50 bond lengths, and 1% high and 13% for 53 coordination numbers. Between like materials the Tauc gap did no better than predicting no change. There were too few cases to judge dielectric constant κ. No formation energy or thermal conductivity was compared.", "properties": {"density": {"bar": "met", "least_change_taken_as_resolved": "10%"}, "Young's modulus": {"bar": "missed, with an error in a change of 20%, against a bar of 13% and 44% for predicting no change", "least_change_taken_as_resolved": "22%"}, "refractive index": {"bar": "missed, with an error in a change of 11%, against a bar of 3.5% and 22% for predicting no change", "least_change_taken_as_resolved": "13%"}, "mean bond length": {"bar": "missed, with an error in a change of 2.7% among films, against a bar of 2% and 22% for predicting no change", "least_change_taken_as_resolved": "4%"}, "mean coordination number": {"bar": "missed, with an error in a change of 13% (15% among films), against a bar of 10% and 69% for predicting no change", "least_change_taken_as_resolved": "17%"}}, "failed": {"Tauc gap, between like materials": "an error in a change of 29%, against a bar of 9% and 24% for predicting no change"}}, "atoms_in_the_cell": {"Ge": 24, "Se": 62, "Te": 14}, "density_g_per_cm3": 4.42, "youngs_modulus_gpa": 15.394, "mean_coordination": 2.5, "mean_bond_length_angstrom": 2.424, "formation_energy_ev_per_atom": -0.121, "bulk_modulus_gpa": 11.365, "shear_modulus_gpa": 6.04, "failures": [], "structure_from_the_learned_potential": {"cubic_cell_side_angstrom": 14.669, "positions_angstrom": {"Ge": [[9.652, 0.831, 9.091], [11.545, 5.546, 0.862], [0.949, 7.586, 11.377], [5.593, 9.97, 1.608], [9.532, 12.541, 6.975], [8.723, 5.208, 13.387], [4.596, 7.437, 0.307], [2.12, 9.904, 9.667], [8.379, 12.043, 10.294], [10.425, 9.626, 8.731], [3.184, 3.507, 2.9], [0.83, 10.952, 6.554], [12.675, 11.275, 0.389], [4.627, 12.457, 10.492], [10.693, 6.996, 7.147], [4.782, 4.679, 5.862], [3.226, 1.04, 1.018], [11.791, 3.729, 8.172], [10.579, 5.289, 3.759], [13.276, 8.458, 14.005], [7.4, 11.661, 4.02], [4.168, 10.864, 4.812], [6.727, 6.834, 11.926], [1.956, 14.661, 11.204]], "Se": [[12.155, 3.989, 2.547], [11.209, 9.546, 14.321], [6.558, 12.083, 11.821], [11.425, 11.654, 8.034], [2.797, 5.657, 6.586], [3.623, 10.977, 2.513], [7.674, 2.129, 8.955], [13.678, 5.03, 8.824], [6.299, 9.877, 5.14], [9.802, 4.986, 8.026], [12.181, 8.041, 8.67], [9.631, 11.762, 4.752], [1.903, 5.677, 12.43], [11.494, 2.11, 9.881], [10.103, 0.174, 6.828], [2.929, 12.698, 12.144], [4.172, 10.785, 8.839], [5.825, 7.721, 2.322], [11.006, 4.625, 13.421], [13.683, 12.511, 11.847], [11.254, 0.54, 3.239], [3.087, 1.953, 12.14], [9.043, 3.928, 4.973], [14.218, 14.629, 11.065], [13.293, 7.869, 11.71], [9.511, 10.03, 10.871], [3.069, 1.184, 3.402], [4.494, 13.044, 5.757], [8.927, 8.58, 7.207], [5.263, 0.033, 0.333], [1.503, 7.662, 9.039], [2.467, 14.518, 8.876], [13.655, 6.593, 0.737], [7.5, 12.064, 8.093], [5.215, 4.546, 3.527], [9.79, 13.895, 10.836], [0.105, 10.185, 0.029], [1.239, 13.086, 5.577], [9.034, 2.528, 1.044], [13.6, 9.866, 5.665], [11.923, 6.687, 5.157], [0.114, 4.166, 12.365], [2.177, 7.051, 3.194], [2.27, 7.017, 0.832], [4.971, 9.609, 14.033], [2.662, 9.489, 6.028], [7.317, 3.934, 0.175], [12.387, 2.823, 6.025], [6.031, 13.65, 4.094], [7.608, 11.225, 1.705], [3.235, 3.37, 0.536], [12.361, 13.276, 13.843], [2.122, 9.547, 11.997], [4.78, 14.502, 9.269], [6.444, 5.945, 6.958], [12.532, 11.656, 2.688], [5.975, 8.283, 10.332], [7.896, 4.886, 11.191], [0.338, 11.254, 8.88], [5.093, 5.762, 13.373], [9.754, 6.635, 1.97], [8.342, 7.55, 13.542]], "Te": [[10.376, 13.649, 1.428], [1.064, 4.809, 3.635], [14.354, 9.816, 3.228], [14.636, 1.895, 6.791], [4.428, 2.314, 6.88], [8.186, 2.07, 3.335], [13.663, 13.981, 6.432], [6.939, 1.267, 6.614], [13.797, 0.547, 3.228], [4.457, 6.701, 8.509], [5.374, 1.116, 12.648], [14.177, 1.769, 0.79], [0.384, 3.231, 10.002], [1.19, 14.411, 0.06]]}}, "structure_relaxed_by_dft": {"cubic_cell_side_angstrom": 14.682, "positions_angstrom": {"Ge": [[9.814, 0.818, 8.942], [11.456, 5.43, 0.822], [0.749, 7.803, 11.347], [5.506, 10.033, 1.614], [9.58, 12.528, 6.882], [8.612, 5.133, 13.371], [4.435, 7.47, 0.404], [2.134, 10.051, 9.665], [8.508, 12.096, 10.238], [10.536, 9.657, 8.671], [3.165, 3.506, 3.073], [0.863, 10.953, 6.524], [12.627, 11.178, 0.543], [4.797, 12.492, 10.529], [10.748, 6.974, 7.136], [4.766, 4.845, 5.962], [3.389, 1.058, 1.166], [11.889, 3.698, 8.02], [10.566, 5.168, 3.766], [13.132, 8.389, 14.01], [7.427, 11.655, 3.976], [4.204, 10.96, 4.858], [6.553, 6.838, 12.06], [2.087, 14.609, 11.17]], "Se": [[12.15, 3.905, 2.511], [11.098, 9.464, 14.623], [6.756, 12.203, 11.84], [11.509, 11.68, 7.901], [2.758, 5.776, 6.662], [3.609, 11.146, 2.569], [7.844, 2.133, 8.89], [13.863, 4.963, 8.447], [6.319, 9.892, 5.113], [9.894, 4.981, 8.089], [12.291, 8.071, 8.584], [9.676, 11.711, 4.668], [1.635, 5.914, 12.473], [11.733, 2.026, 9.689], [10.148, 0.14, 6.664], [3.171, 12.768, 12.246], [4.269, 10.818, 8.898], [5.675, 7.806, 2.415], [10.904, 4.539, 13.374], [14.225, 12.51, 12.411], [11.142, 0.543, 2.957], [2.835, 1.938, 12.202], [9.028, 3.888, 5.054], [14.373, 14.572, 11.343], [13.074, 8.038, 11.669], [9.636, 10.077, 10.82], [3.259, 1.168, 3.559], [4.647, 13.097, 5.838], [8.986, 8.572, 7.219], [5.403, 0.279, 0.12], [1.457, 7.823, 9.041], [2.624, 14.438, 8.853], [13.567, 6.477, 0.654], [7.563, 12.099, 8.057], [5.171, 4.645, 3.616], [10.008, 13.898, 10.685], [0.02, 10.061, 0.048], [1.195, 12.996, 5.335], [9.03, 2.479, 1.084], [13.75, 9.622, 5.723], [11.913, 6.632, 5.111], [14.584, 4.362, 12.173], [2.117, 7.006, 3.383], [2.13, 7.087, 0.985], [4.834, 9.616, 14.075], [2.742, 9.542, 6.06], [7.265, 3.76, 0.158], [12.281, 2.788, 5.817], [6.082, 13.66, 4.071], [7.566, 11.224, 1.646], [3.077, 3.361, 0.683], [12.184, 13.179, 14.032], [1.929, 9.758, 12.003], [4.912, 14.577, 9.372], [6.45, 6.1, 7.036], [12.754, 11.561, 2.866], [5.859, 8.377, 10.516], [7.621, 4.839, 11.235], [0.388, 11.432, 8.826], [4.906, 5.78, 13.501], [9.654, 6.463, 1.965], [8.282, 7.465, 13.623]], "Te": [[10.236, 13.444, 1.307], [0.984, 4.756, 3.745], [14.434, 9.615, 3.264], [14.61, 1.923, 6.371], [4.474, 2.485, 7.024], [8.121, 2.054, 3.378], [13.659, 13.967, 6.174], [6.918, 1.332, 6.591], [13.658, 0.195, 2.933], [4.459, 6.845, 8.643], [5.344, 1.958, 12.899], [14.294, 1.362, 0.489], [0.526, 3.385, 9.92], [1.477, 14.085, 0.376]]}}, "run_times": ["melt and quench on a learned NEP in LAMMPS, and an anneal on PET-MAD-S 1.6, 6 runs (100 atoms): 828 to 1,221 s each on 4 vCPUs (AMD EPYC).", "r²SCAN+rVV10 relaxation in VASP, 6 runs (100 atoms): 412 to 2,115 s each on 16 vCPUs (AMD EPYC, Intel Xeon).", "r²SCAN response to a field in VASP, 4 runs (100 atoms): 1,185 to 5,133 s each on 16 vCPUs (AMD EPYC, Intel Xeon).", "r²SCAN+rVV10 force constants in VASP, 4 runs (100 atoms): 612 to 898 s each on 16 vCPUs (AMD EPYC).", "r²SCAN+rVV10 elastic constants in VASP, 6 runs (100 atoms): 735 to 1,436 s each on 16 vCPUs (AMD EPYC, Intel Xeon).", "HSE06 levels in VASP, 4 runs (100 atoms): 210 to 257 s each on 16 vCPUs (AMD EPYC).", "r²SCAN optical spectrum in VASP, 4 runs (100 atoms): 388 to 831 s each on 16 vCPUs (AMD EPYC, Intel Xeon)."]}